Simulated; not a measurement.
{"material": "amorphous Si₀.₅Ti₀.₅O₁.₂₂N₀.₅₂ on InGaP₂", "family": "amorphous insulators on silicon, germanium and other cubic channels", "design": {"channel": "InGaP2", "host": "Ti", "guest": "Si", "share": 0.5, "nitrogen": 0.3}, "what": "one periodic stack of amorphous Si₀.₅Ti₀.₅O₁.₂₂N₀.₅₂ and InGaP₂(001), with two interfaces", "formula": "Ga24In24Ti26N30O71P40Si26", "method": "A stack is periodic, with two abrupt interfaces on InGaP₂(001), and has no native oxide, interlayer, hydrogen or fixed charge. Both of the channel's faces end in Ga and In. The insulator has just enough extra anions to take the electrons of the faces' cut bonds. The channel is an unstrained, ordered cell of eight atoms, and not a random alloy. The insulator was melted and quenched between the faces by the learned potential PET-MAD, with every mass set to 25 u, under restraints that keep the channel whole, its back bonds free of anions, the anions apart and the film unpolarised. Then r²SCAN relaxed it for up to about eight steps at one k-point, with the channel's inner planes held, and lined up the two sides by the potentials at their atoms. The insulator's edges are medians over 6 cells of the glass alone, which PET-MAD quenched and r²SCAN relaxed. They are from PBE0 with 1/ε∞ of exact exchange, in one snapshot of PET-MAD's zero-point and 300 K vibrations. The channel's edges are HSE06's at r²SCAN's lattice, with the valence edge raised as spin–orbit coupling raises r²SCAN's. The code is our DFT code, but for the channel's lattice and spin–orbit shift and the glass's ε∞, which are VASP's.", "check_against_measurements": {"summary": "This method failed its check, against internal photoemission from one group on 12 channels and photoemission from seven groups on silicon. Between channels, a change in the insulator's conduction edge over the channel's valence edge was 0.68 eV off (root mean square), where 0.5 was allowed and predicting no change gives 0.70. A change of insulator was 0.69 eV off for electrons, against 0.64, and 0.87 for holes, against 0.92. Without silica, both were about twice as far off as predicting no change. Against internal photoemission, the conduction edges of insulators other than silica lay 0.5 eV too low on silicon, on average, and 0.5 eV too high on germanium. Barriers for holes were 0.7 eV too high on average, and Al₂O₃'s and HfO₂'s on silicon 0.9 to 2.3 eV too high. Nine of the alloy channels weren't compared, SiGe among them. The channel's gap, which the barrier for electrons subtracts, is unchecked, as are the density, the permittivity and the bonds.", "properties": {}}, "caveats": ["The potential feels no long-range field, and it sets where the ions near the interface end up, and so the interface's dipole. Melting eight pairs again in r²SCAN moved their mean barriers by up to 0.7 eV, and the standard errors leave that out.", "A stack has a gap if r²SCAN gives it over 0.3 eV at its one k-point. The others are averaged in, and the mean is unsound if they are the majority.", "By our own rule, a cell is partly crystallised if its cations' strongest Bragg peak is over half a perfect crystal's. Glassy ones have 0.15 to 0.4 of it, and some lie between.", "The hybrid's gaps of these glasses can miss those of real films by about 2 eV either way. Silica's is 9.9 eV against a measured 8.9 (Afanas'ev and Stesmans, 2000)."], "this_stack": {"electron_barrier_ev": 1.458, "hole_barrier_ev": 1.376, "r2scan_gap_at_one_k_point_ev": 1.795}, "mean_of_all_stacks": {"electron_barrier_ev": 1.148, "hole_barrier_ev": 1.683, "percent_with_a_gap": 100.0}, "partly_crystallised": false, "strongest_bragg_peak_of_the_cations": 0.208, "mean_atom_of_the_channel_faces": {"bonds_to_insulator_anions": 2.25, "bonds_to_insulator_cations": 0.375, "bonds_along_the_face": 0.0, "share_with_under_four_bonds": 0.062}, "largest_force_left_ev_angstrom": 0.137, "quench_ps": 13.8, "structure_from_learned_potential": {"lattice_angstrom": [[11.355, 0.0, 0.0], [0.0, 11.355, 0.0], [0.0, 0.0, 32.902]], "sites_fractional": [["Ga", 0.9884, 0.9941, 0.4172], ["In", 0.2654, 0.2462, 0.43], ["Ga", 0.9373, 0.4824, 0.4281], ["In", 0.2761, 0.7942, 0.4412], ["Ga", 0.5436, 0.9952, 0.4307], ["In", 0.7354, 0.2196, 0.4393], ["Ga", 0.4812, 0.487, 0.4226], ["In", 0.7336, 0.7024, 0.4347], ["P", 0.1079, 0.3706, 0.3942], ["P", 0.4067, 0.1224, 0.3884], ["P", 0.1224, 0.8697, 0.3867], ["P", 0.3708, 0.6371, 0.3915], ["P", 0.61, 0.3581, 0.3896], ["P", 0.8772, 0.1305, 0.3843], ["P", 0.6232, 0.8514, 0.3888], ["P", 0.8787, 0.6258, 0.3815], ["Ga", 0.0018, 0.2521, 0.3452], ["In", 0.2574, 0.0056, 0.3456], ["Ga", 0.0021, 0.7507, 0.3428], ["In", 0.2402, 0.4969, 0.3479], ["Ga", 0.4989, 0.2488, 0.343], ["In", 0.7465, 0.993, 0.3446], ["Ga", 0.4955, 0.7465, 0.345], ["In", 0.7409, 0.4897, 0.3443], ["P", 0.1144, 0.125, 0.302], ["P", 0.3856, 0.375, 0.302], ["P", 0.1144, 0.625, 0.302], ["P", 0.3856, 0.875, 0.302], ["P", 0.6144, 0.125, 0.302], ["P", 0.8856, 0.375, 0.302], ["P", 0.6144, 0.625, 0.302], ["P", 0.8856, 0.875, 0.302], ["Ga", 0.0, 0.0, 0.2588], ["In", 0.25, 0.25, 0.2588], ["Ga", 0.0, 0.5, 0.2588], ["In", 0.25, 0.75, 0.2588], ["Ga", 0.5, 0.0, 0.2588], ["In", 0.75, 0.25, 0.2588], ["Ga", 0.5, 0.5, 0.2588], ["In", 0.75, 0.75, 0.2588], ["P", 0.1144, 0.375, 0.2157], ["P", 0.3856, 0.125, 0.2157], ["P", 0.1144, 0.875, 0.2157], ["P", 0.3856, 0.625, 0.2157], ["P", 0.6144, 0.375, 0.2157], ["P", 0.8856, 0.125, 0.2157], ["P", 0.6144, 0.875, 0.2157], ["P", 0.8856, 0.625, 0.2157], ["Ga", 0.0, 0.25, 0.1726], ["In", 0.25, 0.0, 0.1726], ["Ga", 0.0, 0.75, 0.1726], ["In", 0.25, 0.5, 0.1726], ["Ga", 0.5, 0.25, 0.1726], ["In", 0.75, 0.0, 0.1726], ["Ga", 0.5, 0.75, 0.1726], ["In", 0.75, 0.5, 0.1726], ["P", 0.1144, 0.125, 0.1294], ["P", 0.3856, 0.375, 0.1294], ["P", 0.1144, 0.625, 0.1294], ["P", 0.3856, 0.875, 0.1294], ["P", 0.6144, 0.125, 0.1294], ["P", 0.8856, 0.375, 0.1294], ["P", 0.6144, 0.625, 0.1294], ["P", 0.8856, 0.875, 0.1294], ["Ga", 0.001, 0.0007, 0.0864], ["In", 0.2463, 0.2588, 0.0855], ["Ga", 0.0009, 0.5013, 0.0845], ["In", 0.2512, 0.7456, 0.0853], ["Ga", 0.4963, 0.0059, 0.0894], ["In", 0.7539, 0.2512, 0.085], ["Ga", 0.4982, 0.4993, 0.0862], ["In", 0.7528, 0.7491, 0.0882], ["P", 0.1236, 0.3877, 0.0392], ["P", 0.3961, 0.137, 0.0439], ["P", 0.1099, 0.8741, 0.0458], ["P", 0.3774, 0.606, 0.0417], ["P", 0.6241, 0.3855, 0.0404], ["P", 0.895, 0.132, 0.0394], ["P", 0.6085, 0.8777, 0.0497], ["P", 0.8949, 0.6419, 0.0428], ["Ga", 0.0309, 0.2524, 0.9945], ["In", 0.2629, 0.9956, 0.0115], ["Ga", 0.0218, 0.74, 0.9889], ["In", 0.226, 0.5236, 0.9818], ["Ga", 0.525, 0.2452, 0.0004], ["In", 0.7364, 0.0083, 0.0089], ["Ga", 0.4904, 0.7486, 0.0104], ["In", 0.7471, 0.5373, 0.0012], ["N", 0.7497, 0.8075, 0.7112], ["Si", 0.4628, 0.4172, 0.6151], ["Ti", 0.2813, 0.9826, 0.7991], ["N", 0.2693, 0.428, 0.9274], ["Si", 0.1456, 0.8375, 0.8708], ["N", 0.9554, 0.9686, 0.4707], ["N", 0.5654, 0.2009, 0.8133], ["Si", 0.6391, 0.4945, 0.7416], ["N", 0.8585, 0.5849, 0.4722], ["Ti", 0.8003, 0.986, 0.4958], ["O", 0.8094, 0.7046, 0.7822], ["Si", 0.6749, 0.7693, 0.9407], ["O", 0.9197, 0.0886, 0.8391], ["Ti", 0.4321, 0.1603, 0.85], ["Ti", 0.7099, 0.8715, 0.7778], ["Si", 0.0823, 0.8067, 0.6763], ["Si", 0.5478, 0.586, 0.505], ["O", 0.2568, 0.1302, 0.4769], ["N", 0.7682, 0.2534, 0.5943], ["Si", 0.7023, 0.9647, 0.6022], ["O", 0.7928, 0.2013, 0.7728], ["O", 0.6001, 0.0466, 0.5802], ["Ti", 0.3819, 0.087, 0.6681], ["N", 0.0978, 0.98, 0.8836], ["O", 0.6024, 0.445, 0.6023], ["Ti", 0.3405, 0.8297, 0.7117], ["Si", 0.5746, 0.3042, 0.686], ["N", 0.7439, 0.5737, 0.853], ["O", 0.7231, 0.6866, 0.627], ["Si", 0.0408, 0.6, 0.8525], ["O", 0.0128, 0.7196, 0.7066], ["Ti", 0.8464, 0.0809, 0.7408], ["O", 0.3933, 0.0356, 0.6171], ["O", 0.7873, 0.8005, 0.4915], ["O", 0.1029, 0.2433, 0.8664], ["O", 0.4632, 0.3052, 0.9552], ["Ti", 0.6161, 0.0193, 0.6928], ["Ti", 0.9872, 0.9354, 0.5994], ["N", 0.6358, 0.01, 0.75], ["O", 0.9906, 0.1414, 0.7278], ["Ti", 0.4436, 0.635, 0.8972], ["O", 0.7444, 0.1007, 0.8935], ["Ti", 0.845, 0.1676, 0.6383], ["O", 0.8456, 0.9027, 0.8804], ["N", 0.0208, 0.4975, 0.891], ["Ti", 0.6616, 0.7175, 0.6787], ["Si", 0.0525, 0.8835, 0.4996], ["O", 0.5099, 0.4871, 0.9074], ["Ti", 0.1271, 0.0593, 0.7228], ["O", 0.59, 0.5739, 0.4568], ["Si", 0.5864, 0.0572, 0.7976], ["Ti", 0.7047, 0.571, 0.9017], ["O", 0.1351, 0.0687, 0.7864], ["O", 0.6436, 0.9201, 0.6451], ["O", 0.4615, 0.7, 0.5082], ["O", 0.2247, 0.7873, 0.6767], ["O", 0.5854, 0.7152, 0.9054], ["N", 0.5293, 0.1611, 0.6817], ["N", 0.8942, 0.3791, 0.5392], ["Si", 0.3257, 0.244, 0.5682], ["O", 0.1087, 0.0273, 0.611], ["O", 0.2503, 0.7873, 0.9018], ["O", 0.4444, 0.9566, 0.6922], ["Ti", 0.7952, 0.4382, 0.496], ["O", 0.217, 0.9263, 0.955], ["N", 0.9734, 0.8586, 0.9505], ["O", 0.7728, 0.0973, 0.6879], ["O", 0.3826, 0.1254, 0.5467], ["Ti", 0.0837, 0.1036, 0.8423], ["Si", 0.8048, 0.0193, 0.8562], ["N", 0.3547, 0.5057, 0.6007], ["Ti", 0.8901, 0.7815, 0.7378], ["O", 0.6627, 0.9106, 0.9477], ["O", 0.7046, 0.3241, 0.6627], ["O", 0.8339, 0.4735, 0.616], ["Si", 0.4913, 0.6981, 0.7519], ["O", 0.6963, 0.303, 0.5117], ["Si", 0.9552, 0.4807, 0.9376], ["O", 0.7352, 0.8644, 0.5682], ["O", 0.4774, 0.4666, 0.5158], ["O", 0.6674, 0.5889, 0.5309], ["N", 0.7365, 0.468, 0.7805], ["O", 0.0097, 0.5762, 0.9696], ["O", 0.4514, 0.0072, 0.8063], ["Ti", 0.0762, 0.9898, 0.94], ["N", 0.8007, 0.7102, 0.9236], ["O", 0.023, 0.8076, 0.6312], ["O", 0.8307, 0.1197, 0.5279], ["N", 0.1735, 0.6016, 0.8307], ["O", 0.2985, 0.7287, 0.5682], ["O", 0.494, 0.0751, 0.8943], ["O", 0.8728, 0.6565, 0.5523], ["Si", 0.7236, 0.3821, 0.6171], ["N", 0.6933, 0.9783, 0.8244], ["N", 0.8749, 0.9293, 0.7625], ["N", 0.5993, 0.3488, 0.734], ["O", 0.0181, 0.7439, 0.4945], ["Si", 0.4089, 0.3782, 0.9179], ["N", 0.0144, 0.3436, 0.9475], ["O", 0.2941, 0.3233, 0.5292], ["O", 0.5785, 0.7757, 0.7797], ["O", 0.9484, 0.5601, 0.8163], ["Ti", 0.9343, 0.507, 0.574], ["N", 0.2153, 0.1328, 0.677], ["Ti", 0.622, 0.0592, 0.9238], ["O", 0.4123, 0.6579, 0.8458], ["O", 0.1021, 0.1162, 0.9756], ["N", 0.4212, 0.916, 0.5422], ["Si", 0.2826, 0.7884, 0.9516], ["O", 0.6835, 0.5699, 0.7026], ["O", 0.359, 0.403, 0.4546], ["Si", 0.9123, 0.7996, 0.9058], ["Si", 0.4588, 0.0248, 0.5731], ["Si", 0.8097, 0.5757, 0.8064], ["Si", 0.8864, 0.6972, 0.504], ["O", 0.6312, 0.6928, 0.9813], ["Si", 0.4244, 0.7715, 0.5509], ["Ti", 0.1213, 0.3658, 0.903], ["O", 0.0589, 0.9379, 0.6963], ["O", 0.268, 0.9586, 0.7404], ["Ti", 0.3203, 0.9988, 0.4983], ["N", 0.6834, 0.0452, 0.4611], ["N", 0.8411, 0.0228, 0.6123], ["Ti", 0.2442, 0.5754, 0.5716], ["O", 0.6273, 0.1325, 0.975], ["O", 0.5356, 0.7349, 0.5802], ["N", 0.8475, 0.3616, 0.4505], ["O", 0.4352, 0.2858, 0.5958], ["N", 0.0218, 0.7427, 0.8743], ["O", 0.3734, 0.6686, 0.9451], ["O", 0.1861, 0.7105, 0.9792], ["Ti", 0.6927, 0.7061, 0.5752], ["O", 0.4058, 0.2973, 0.8769], ["N", 0.3463, 0.7316, 0.757], ["O", 0.5048, 0.739, 0.7028], ["O", 0.0047, 0.9121, 0.5456], ["O", 0.2812, 0.1056, 0.8399], ["O", 0.3876, 0.8501, 0.9834], ["O", 0.2115, 0.225, 0.5972], ["O", 0.8072, 0.4772, 0.9411], ["O", 0.4779, 0.3902, 0.6642], ["Ti", 0.2834, 0.695, 0.8127], ["Si", 0.1367, 0.1547, 0.6325], ["Ti", 0.6764, 0.3021, 0.7824], ["N", 0.2201, 0.8524, 0.8256], ["Si", 0.7983, 0.2533, 0.5434], ["O", 0.003, 0.2084, 0.6394], ["O", 0.0856, 0.5332, 0.5843], ["N", 0.1988, 0.8884, 0.4907], ["Si", 0.3423, 0.4346, 0.5036], ["O", 0.5197, 0.5606, 0.7576], ["O", 0.4099, 0.9327, 0.4559], ["O", 0.2554, 0.5404, 0.5146]]}, "structure_after_r2scan": {"lattice_angstrom": [[11.355, 0.0, 0.0], [0.0, 11.355, 0.0], [0.0, 0.0, 32.902]], "sites_fractional": [["Ga", 0.9885, 0.9939, 0.4172], ["In", 0.265, 0.2476, 0.4317], ["Ga", 0.9368, 0.4853, 0.4288], ["In", 0.2742, 0.7941, 0.4425], ["Ga", 0.5413, 0.995, 0.4312], ["In", 0.7372, 0.2189, 0.4417], ["Ga", 0.4796, 0.4864, 0.4235], ["In", 0.7334, 0.7025, 0.4358], ["P", 0.1068, 0.3698, 0.3947], ["P", 0.4058, 0.1244, 0.3891], ["P", 0.1233, 0.868, 0.3871], ["P", 0.3707, 0.6374, 0.3922], ["P", 0.6089, 0.3568, 0.3907], ["P", 0.8764, 0.1313, 0.3847], ["P", 0.622, 0.8507, 0.3893], ["P", 0.8786, 0.6284, 0.3817], ["Ga", 0.0013, 0.2516, 0.3453], ["In", 0.2572, 0.0053, 0.3463], ["Ga", 0.0024, 0.7508, 0.3429], ["In", 0.2405, 0.4966, 0.3487], ["Ga", 0.4992, 0.2491, 0.3433], ["In", 0.7461, 0.9922, 0.3455], ["Ga", 0.4953, 0.746, 0.3453], ["In", 0.7405, 0.4896, 0.3455], ["P", 0.1144, 0.125, 0.302], ["P", 0.3856, 0.375, 0.302], ["P", 0.1144, 0.625, 0.302], ["P", 0.3856, 0.875, 0.302], ["P", 0.6144, 0.125, 0.302], ["P", 0.8856, 0.375, 0.302], ["P", 0.6144, 0.625, 0.302], ["P", 0.8856, 0.875, 0.302], ["Ga", 0.0, 0.0, 0.2588], ["In", 0.25, 0.25, 0.2588], ["Ga", 0.0, 0.5, 0.2588], ["In", 0.25, 0.75, 0.2588], ["Ga", 0.5, 0.0, 0.2588], ["In", 0.75, 0.25, 0.2588], ["Ga", 0.5, 0.5, 0.2588], ["In", 0.75, 0.75, 0.2588], ["P", 0.1144, 0.375, 0.2157], ["P", 0.3856, 0.125, 0.2157], ["P", 0.1144, 0.875, 0.2157], ["P", 0.3856, 0.625, 0.2157], ["P", 0.6144, 0.375, 0.2157], ["P", 0.8856, 0.125, 0.2157], ["P", 0.6144, 0.875, 0.2157], ["P", 0.8856, 0.625, 0.2157], ["Ga", 0.0, 0.25, 0.1726], ["In", 0.25, 0.0, 0.1726], ["Ga", 0.0, 0.75, 0.1726], ["In", 0.25, 0.5, 0.1726], ["Ga", 0.5, 0.25, 0.1726], ["In", 0.75, 0.0, 0.1726], ["Ga", 0.5, 0.75, 0.1726], ["In", 0.75, 0.5, 0.1726], ["P", 0.1144, 0.125, 0.1294], ["P", 0.3856, 0.375, 0.1294], ["P", 0.1144, 0.625, 0.1294], ["P", 0.3856, 0.875, 0.1294], ["P", 0.6144, 0.125, 0.1294], ["P", 0.8856, 0.375, 0.1294], ["P", 0.6144, 0.625, 0.1294], ["P", 0.8856, 0.875, 0.1294], ["Ga", 0.0001, 0.001, 0.0863], ["In", 0.2463, 0.2586, 0.085], ["Ga", 1.0, 0.5013, 0.0844], ["In", 0.2502, 0.7461, 0.0852], ["Ga", 0.4957, 0.0059, 0.0888], ["In", 0.7522, 0.2519, 0.0847], ["Ga", 0.4975, 0.4993, 0.0861], ["In", 0.7515, 0.7507, 0.0879], ["P", 0.1212, 0.3868, 0.0387], ["P", 0.3938, 0.1351, 0.043], ["P", 0.1068, 0.8725, 0.0458], ["P", 0.3742, 0.6043, 0.0418], ["P", 0.6211, 0.3851, 0.04], ["P", 0.8921, 0.131, 0.0391], ["P", 0.6061, 0.8767, 0.0487], ["P", 0.8928, 0.6412, 0.0426], ["Ga", 0.0276, 0.2485, 0.9945], ["In", 0.2565, 0.9962, 0.0104], ["Ga", 0.0169, 0.7363, 0.9883], ["In", 0.2226, 0.5209, 0.9816], ["Ga", 0.522, 0.2445, 0.9997], ["In", 0.7339, 0.0075, 0.0077], ["Ga", 0.4862, 0.7474, 0.0096], ["In", 0.743, 0.5379, 0.001], ["N", 0.75, 0.7985, 0.7121], ["Si", 0.4618, 0.4126, 0.6153], ["Ti", 0.2791, 0.9775, 0.799], ["N", 0.264, 0.4265, 0.9268], ["Si", 0.1424, 0.8314, 0.871], ["N", 0.9539, 0.9683, 0.4704], ["N", 0.561, 0.197, 0.8134], ["Si", 0.6352, 0.4912, 0.7414], ["N", 0.8572, 0.5857, 0.4729], ["Ti", 0.7998, 0.9852, 0.4959], ["O", 0.8027, 0.704, 0.7851], ["Si", 0.6688, 0.7669, 0.9396], ["O", 0.9169, 0.0852, 0.8388], ["Ti", 0.427, 0.1589, 0.85], ["Ti", 0.708, 0.8648, 0.7807], ["Si", 0.0771, 0.8061, 0.6768], ["Si", 0.5466, 0.5848, 0.5058], ["O", 0.2609, 0.1271, 0.477], ["N", 0.7648, 0.2502, 0.5938], ["Si", 0.6992, 0.9605, 0.6042], ["O", 0.7866, 0.1982, 0.7745], ["O", 0.5957, 0.0422, 0.5828], ["Ti", 0.3759, 0.0817, 0.67], ["N", 0.0946, 0.9744, 0.8836], ["O", 0.6007, 0.4421, 0.6023], ["Ti", 0.3362, 0.8271, 0.7123], ["Si", 0.5707, 0.2996, 0.6863], ["N", 0.7358, 0.5637, 0.8537], ["O", 0.7243, 0.6815, 0.6282], ["Si", 0.0365, 0.5954, 0.8527], ["O", 0.0091, 0.7178, 0.7072], ["Ti", 0.8379, 0.0765, 0.7417], ["O", 0.387, 0.0297, 0.6188], ["O", 0.7867, 0.8018, 0.4927], ["O", 0.1017, 0.2372, 0.8675], ["O", 0.459, 0.3028, 0.9542], ["Ti", 0.6114, 0.0159, 0.6943], ["Ti", 0.9837, 0.9342, 0.6001], ["N", 0.6374, 0.0066, 0.7509], ["O", 0.9822, 0.1359, 0.7283], ["Ti", 0.4347, 0.6337, 0.8969], ["O", 0.7437, 0.0988, 0.8938], ["Ti", 0.84, 0.1663, 0.6392], ["O", 0.8443, 0.8991, 0.8794], ["N", 0.0145, 0.492, 0.8908], ["Ti", 0.6585, 0.7136, 0.6793], ["Si", 0.049, 0.8838, 0.5005], ["O", 0.503, 0.4863, 0.9071], ["Ti", 0.1207, 0.0576, 0.7238], ["O", 0.5882, 0.5736, 0.4574], ["Si", 0.5828, 0.0535, 0.7978], ["Ti", 0.6976, 0.566, 0.9023], ["O", 0.1311, 0.0645, 0.7872], ["O", 0.6432, 0.9146, 0.6472], ["O", 0.4598, 0.6979, 0.5092], ["O", 0.2197, 0.7865, 0.6772], ["O", 0.578, 0.7128, 0.9047], ["N", 0.5231, 0.157, 0.6825], ["N", 0.8892, 0.3817, 0.5396], ["Si", 0.3235, 0.2408, 0.5694], ["O", 0.1058, 0.0256, 0.611], ["O", 0.2484, 0.7808, 0.9018], ["O", 0.4425, 0.9516, 0.6934], ["Ti", 0.7922, 0.4397, 0.4962], ["O", 0.2104, 0.9209, 0.9544], ["N", 0.9685, 0.8557, 0.9501], ["O", 0.7666, 0.0947, 0.6885], ["O", 0.3779, 0.1198, 0.5485], ["Ti", 0.0805, 0.0982, 0.8423], ["Si", 0.8019, 0.017, 0.8565], ["N", 0.3534, 0.4994, 0.5992], ["Ti", 0.8879, 0.776, 0.7396], ["O", 0.6566, 0.9086, 0.9462], ["O", 0.7004, 0.3156, 0.6622], ["O", 0.832, 0.4682, 0.6174], ["Si", 0.4881, 0.6942, 0.7523], ["O", 0.6962, 0.3, 0.5103], ["Si", 0.9498, 0.477, 0.9376], ["O", 0.7309, 0.86, 0.5702], ["O", 0.4777, 0.4649, 0.5167], ["O", 0.6671, 0.5881, 0.5312], ["N", 0.7336, 0.4666, 0.7798], ["O", 0.0049, 0.5724, 0.9691], ["O", 0.4477, 0.0028, 0.8048], ["Ti", 0.0713, 0.9866, 0.9397], ["N", 0.7948, 0.7071, 0.9228], ["O", 0.0189, 0.8053, 0.6314], ["O", 0.8315, 0.1205, 0.5269], ["N", 0.1697, 0.5949, 0.8307], ["O", 0.2965, 0.725, 0.569], ["O", 0.4898, 0.0742, 0.894], ["O", 0.8715, 0.6552, 0.5535], ["Si", 0.7208, 0.3775, 0.6172], ["N", 0.6883, 0.9764, 0.8254], ["N", 0.8705, 0.9246, 0.7637], ["N", 0.5972, 0.3448, 0.7343], ["O", 0.0161, 0.7438, 0.4954], ["Si", 0.4036, 0.3765, 0.9174], ["N", 0.0101, 0.34, 0.9474], ["O", 0.2956, 0.3187, 0.5296], ["O", 0.574, 0.7736, 0.78], ["O", 0.9428, 0.5579, 0.8168], ["Ti", 0.9315, 0.5064, 0.5758], ["N", 0.2097, 0.1298, 0.6779], ["Ti", 0.6182, 0.0592, 0.9234], ["O", 0.4092, 0.6557, 0.845], ["O", 0.1012, 0.1133, 0.9755], ["N", 0.422, 0.9118, 0.5434], ["Si", 0.2782, 0.7842, 0.9519], ["O", 0.6769, 0.5641, 0.7016], ["O", 0.3581, 0.4033, 0.4557], ["Si", 0.9077, 0.7953, 0.9055], ["Si", 0.4546, 0.0203, 0.5753], ["Si", 0.8035, 0.5717, 0.8076], ["Si", 0.8847, 0.697, 0.5055], ["O", 0.6268, 0.6916, 0.9807], ["Si", 0.4232, 0.7669, 0.5525], ["Ti", 0.1159, 0.3618, 0.903], ["O", 0.0529, 0.9369, 0.6962], ["O", 0.2627, 0.9567, 0.7404], ["Ti", 0.3202, 0.9961, 0.4995], ["N", 0.6836, 0.0426, 0.461], ["N", 0.838, 0.0208, 0.6133], ["Ti", 0.2408, 0.5727, 0.5726], ["O", 0.6247, 0.132, 0.9745], ["O", 0.5324, 0.7284, 0.5823], ["N", 0.8458, 0.3647, 0.4501], ["O", 0.4351, 0.2812, 0.5961], ["N", 0.0188, 0.7372, 0.8746], ["O", 0.3701, 0.6652, 0.9465], ["O", 0.181, 0.707, 0.9792], ["Ti", 0.6903, 0.7021, 0.577], ["O", 0.3995, 0.2966, 0.876], ["N", 0.3426, 0.7277, 0.7574], ["O", 0.5018, 0.7353, 0.7036], ["O", 0.997, 0.9137, 0.5457], ["O", 0.2781, 0.0987, 0.8397], ["O", 0.382, 0.8488, 0.9833], ["O", 0.2086, 0.2238, 0.5982], ["O", 0.8017, 0.4739, 0.9415], ["O", 0.4761, 0.3872, 0.6644], ["Ti", 0.2791, 0.6899, 0.8127], ["Si", 0.1319, 0.1528, 0.633], ["Ti", 0.6724, 0.3002, 0.7833], ["N", 0.2171, 0.8461, 0.8258], ["Si", 0.797, 0.2526, 0.5433], ["O", 0.9977, 0.2058, 0.6396], ["O", 0.0826, 0.5278, 0.5861], ["N", 0.1957, 0.8896, 0.4917], ["Si", 0.3422, 0.4328, 0.5053], ["O", 0.5161, 0.5566, 0.7581], ["O", 0.4091, 0.9302, 0.4565], ["O", 0.2531, 0.5371, 0.5157]]}, "definitions": "The barrier for holes is the channel's valence edge less the insulator's, and that for electrons is the insulator's conduction edge less the channel's. By our own rule, the glass's valence edge passes over one filled level for every 20 anions, which in oxides usually puts it 0.2 to 0.7 eV under the highest, and with nitrogen can put it further. Its conduction edge passes over up to as many empty levels that are spread over fewer than ten atoms.", "run_times": ["r²SCAN and HSE06 on the channel's crystal in our DFT code (8 atoms): 85 s on 16 vCPUs (Intel Xeon).", "melt, quench and vibrations of the glass with PET-MAD, 6 runs (115 atoms): 1,496 to 3,101 s each on 4 vCPUs (AMD EPYC).", "r²SCAN relaxation of the glass in our DFT code, 6 runs (115 atoms): 349 to 1,073 s each on 16 vCPUs (Intel Xeon).", "levels of the glass in our DFT code, once with HSE06 and twice with dielectric-dependent PBE0, 6 runs (115 atoms): 582 to 804 s each on 16 vCPUs (Intel Xeon).", "melt and quench of the insulator on the channel with PET-MAD, 10 runs (241 atoms): 625 to 1,534 s each on 16 vCPUs (AMD EPYC, Intel Xeon).", "r²SCAN relaxation of the stack in our DFT code, 10 runs (241 atoms): 265 to 491 s each on 16 vCPUs (Intel Xeon)."]}